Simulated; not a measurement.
{"formula": "FeAl4", "space_group": "C2/c", "property": "magnetic ground state among collinear orders", "method": {"name": "r²SCAN", "program": "dft", "known_error": "On metals of V to Ni other than oxides and halides in our tests, it told rightly whether a magnet has a net moment or is an antiferromagnet in 82 of 96, made strong magnets' net moments 14% too large on average, and gave moments to 13 of 22 that have no magnetic order. Its competing phases and elements may have used any of our builds. Put on one zero, their energies agreed within 0.13 meV per atom in nine of ten, but about one magnetic run in fifty ended in another state."}, "notes": ["The moments are spins alone, and a site's is that within a sphere whose radius is about 0.4 of its atom's shortest bond.", "A label such as Fe1 counts that element's sites, in the structure's order.", "Moments that are too large can reverse the polarisation's sign, as they do in iron.", "r²SCAN puts the magnetic metals Cr, Fe and Co too low in energy beside many of their compounds, so one that has been made can seem unstable, most of all where that element is among its competing phases.", "In our tests r²SCAN made most magnetic metals' net moments too large, a few by over half. A weak moment can be several times too large, and even a large one may not be real."], "caution": "Some of these results are doubtful; see the notes after them.", "values": {"magnetic_order": "ferromagnetic", "kind_of_order_is_decided_in_this_method": true, "net_moment_μB_per_formula_unit": 0.99, "magnetisation_T": 0.14, "site_moments_μB": {"Fe1": 1.02, "Fe2": 0.8}, "spin_polarisation_at_fermi_level_percent": -8, "list_of_orders": [{"order": "parallel spins", "energy_meV_per_magnetic_atom": 0}, {"order": "spins opposed in all of the Fe1–Fe2 pairs at 4.60 Å, 2/3 of the Fe2–Fe2 pairs at 4.63 Å and none of the Fe1–Fe1 pairs at 5.26 Å", "energy_meV_per_magnetic_atom": 26}, {"order": "spins opposed in none of the Fe1–Fe2 pairs at 4.60 Å, half of the Fe2–Fe2 pairs at 4.63 Å and half of the Fe1–Fe1 pairs at 5.26 Å", "energy_meV_per_magnetic_atom": 33}]}, "structure": {"cell": {"a": 13.199, "b": 11.289, "c": 8.679, "beta": 127.97}, "sites": [["Fe", "4e", 0, 0.2176, 0.25], ["Fe", "8f", 0.2103, 0.4285, 0.842], ["Al", "4c", 0.25, 0.25, 0], ["Al", "4e", 0, 0.6157, 0.25], ["Al", "8f", 0.1131, 0.0571, 0.4613], ["Al", "8f", 0.1109, 0.2918, 0.5793], ["Al", "8f", 0.1212, 0.1595, 0.1441], ["Al", "8f", 0.1187, 0.3823, 0.281], ["Al", "8f", 0.2182, 0.4705, 0.1132]], "relaxed_in": "r²SCAN", "starting_structure": "a calculated one from the Alexandria database"}, "ground_state": {"method": "r²SCAN", "program": "dft", "energy_above_hull_meV_per_atom": 104}, "notes_on_the_results": {"notes": ["By their coarse meshes of k-points, the list's energies can be several meV off.", "The polarisation is averaged over about 0.1 eV, and is negative since it favours the minority spin.", "This is the lowest state found from 17 collinear starts. The list's distances and energies, per Fe, are from rougher runs with fewer k-points, on the structure relaxed from parallel spins. With the two compared states relaxed and with the full k-points, the best other state lies 8.5 meV per Fe higher. The list leaves out further states, from +38 up.", "The best other state, which lay at +26 meV per Fe in the rougher runs, has relaxed into a structure that differs from the ground state's by a strain of up to 0.8% and shifts of up to 0.12 Å. A start with parallel spins that is relaxed from there reaches no clearly lower form."]}}